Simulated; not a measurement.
{"formula": "YMnPd6", "space_group": "P4/mmm", "property": "plasma frequency and Fermi velocity", "method": {"name": "r²SCAN", "program": "The DFT code and BoltzTraP2 26.3.1", "known_error": "In our tests on 28 metals, its plasma frequencies missed the measured ones by 13% in the median and were mostly too high, most of all in the magnets Fe and FeSn, at 1.7 and 2.6 times the measured."}, "notes": ["BoltzTraP2 interpolated the bands from 3570 irreducible k-points. The sums over the Fermi surface are at 300 K, without spin–orbit coupling. The plasma frequency is Drude's, unscreened. All electrons are taken to have one mean free path λ, which isn't calculated. Correlations that make electrons heavier are left out.", "These are the figures of the magnetic order that is given, and can change much with that order.", "The remaining notes are on the crystal's structure and ground state.", "r²SCAN can give a metal moments that are too large, or that the real one lacks, and can choose the wrong order."], "structure": {"cell": {"a": 4.023, "c": 7.936}, "sites": [["Y", "1a", 0, 0, 0], ["Mn", "1b", 0, 0, 0.5], ["Pd", "1c", 0.5, 0.5, 0], ["Pd", "1d", 0.5, 0.5, 0.5], ["Pd", "4i", 0, 0.5, 0.2636]], "relaxed_in": "r²SCAN", "starting_structure": "a calculated one from the Alexandria database"}, "values": {"plasma_frequency_eV": 3.76, "rms_fermi_velocity_1e5_m_per_s": 3.41, "resistivity_times_mean_free_path_1e-16_ohm_m2": 15.0, "lowest_plasma_frequency_eV": 3.04, "highest_plasma_frequency_eV": 4.07, "resistivity_times_mean_free_path_along_best_axis_1e-16_ohm_m2": 13.6, "resistivity_times_mean_free_path_along_worst_axis_1e-16_ohm_m2": 18.8}, "ground_state": {"method": "r²SCAN", "program": "dft", "energy_above_hull_meV_per_atom": 23, "magnetic_order": "antiferromagnetic"}, "notes_on_the_results": {"notes": ["The plasma frequency is 4.07 eV in the ab plane and 3.04 along c, with a root mean square of 3.76. On their own k-mesh, these sums have 0.75 states per eV and atom at the Fermi level.", "The resistivity times λ is 13.6 × 10⁻¹⁶ Ω m² in the ab plane and 18.8 along c, with a harmonic mean of 15.0."]}, "run_times": {"this_property": ["r²SCAN single point with band energies, 33 runs (16 atoms, 324 k-points, spin-polarised): from 26 s (bands at 40 k-points) to 79 s (bands at 275 k-points) on 16 vCPUs (AMD EPYC), summing to 33 min.", "BoltzTraP2, band interpolation and Boltzmann transport, 5 runs (16 atoms, 24 bands): from 10 s (40 irreducible k-points) to 24 s (1,309 irreducible k-points) on 4 vCPUs (AMD EPYC), summing to 72 s.", "BoltzTraP2, band interpolation and Boltzmann transport (16 atoms, 24 bands, 3,570 irreducible k-points): 79 s on 32 vCPUs (AMD EPYC).", "Together these used 9.6 vCPU-hours."]}}